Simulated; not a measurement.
{"formula": "Ca2Ir3Sn", "space_group": "R-3m", "property": "electric field gradients and quadrupole couplings", "method": {"name": "r²SCAN", "program": "dft", "known_error": "These runs use's own PAW data, which differ from the ground state's."}, "notes": ["The gradients are for atoms at rest. Vzz is the tensor's principal value of largest size. A coupling is the size of eQVzz/h, for the isotope's tabulated quadrupole moment Q (Stone, IAEA, INDC(NDS)-0833, 2021).", "Spin–orbit coupling is left out, which can move the gradients at and beside Ir and Sn. In our tests it moved some heavy elements' by next to nothing, and Bi's in Bi₂Se₃ by over half."], "caution": "Some of these results are doubtful; see the notes after them.", "values": {"sites": {"Ca": {"Vzz_1e21_V_per_m2": -0.83, "asymmetry": 0.0, "isotope": "43Ca", "quadrupole_coupling_size_MHz": 0.815, "highest_NQR_line_MHz": 0.175}, "Ir": {"Vzz_1e21_V_per_m2": -22.4, "asymmetry": 0.18, "Vzz_axis": "at 41° to its shortest bond (to Sn)", "isotope": "191Ir", "quadrupole_coupling_size_MHz": 442, "highest_NQR_line_MHz": 222}, "Sn": {"Vzz_1e21_V_per_m2": -11.4, "asymmetry": 0.0}}}, "structure": {"cell": {"a": 5.559, "c": 12.875}, "sites": [["Ca", "6c", 0, 0, 0.3774], ["Ir", "9d", 0.5, 0, 0.5], ["Sn", "3a", 0, 0, 0]], "relaxed_in": "r²SCAN", "starting_structure": "a calculated one from the Alexandria database"}, "ground_state": {"method": "r²SCAN", "program": "dft", "energy_above_hull_meV_per_atom": 75, "magnetic_order": "none"}, "notes_on_the_results": {"notes": ["By Löwdin's projections in the DFT code, Ir's d orbitals hold 8.16 electrons, and dxy + dx²−y² − (dxz + dyz)/2 − dz² is +0.25, with z along the axis of Vzz. These counts move charge from anions to cations, so they compare only between sites with like neighbours, and to about 0.03 electron. A positive imbalance makes Vzz more positive, but uneven p orbitals, which aren't counted, often outweigh it.", "The gradient at Ir is less sure than the known error says.", "At Ca and Sn, a coarser mesh of k-points may change the gradient by up to a quarter, or by 0.04 × 10²¹ V/m² where it is small.", "The remaining notes are on the crystal's structure and ground state.", "Spin–orbit coupling takes the ground state's density of states at the Fermi level from 0.70 to 0.93 per eV per atom. So large a change may come from a sharp peak, and is then unreliable."]}, "run_times": {"this_property": ["r²SCAN single point with electric field gradients (6 atoms, 15×15×15 k-mesh): 1.7 min on 4 vCPUs (Intel Xeon).", "r²SCAN single point with electric field gradients on a coarser k-mesh as a check (6 atoms, 12×12×12 k-mesh): 20 s on 4 vCPUs (Intel Xeon).", "r²SCAN single point (6 atoms, 9×9×9 k-mesh): 23 s on 4 vCPUs (Intel Xeon).", "Together these used 9.8 vCPU-minutes."]}}